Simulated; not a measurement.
{"formula": "LaCuOTe", "space_group": "P4/nmm", "property": "relaxed structure and ground state", "method": {"name": "BEEF-vdW", "program": "VASP 6.6.1", "in_general": "The crystal is relaxed with density functional theory in VASP, a plane-wave PAW code, using BEEF-vdW, a nonlocal van der Waals functional that was trained on molecules, solids and surfaces, with spin. DFT starts from a learned potential's guess (PET-MAD or PET-OMat) where that lies near the starting structure, and from the starting structure too where the guess goes far. A few collinear magnetic orders are tried wherever a moment survives, and the relaxation keeps the starting symmetry unless such an order lowers it. All this is at 0 K, for perfectly ordered crystals, without zero-point energy, spin–orbit coupling or a Hubbard U. VASP gives the energies, forces and stresses, and our own optimiser moves the atoms and the cell, with the stress corrected for the finite cutoff.", "caveats": ["Spin–orbit coupling, which is left out, may narrow this gap. In our tests on 257 tellurides, pooled over methods from PBE and r²SCAN to hybrids and G₀W₀, it took 0.2 eV off the gap in the median, and up to 0.6."]}, "values": {"volume_Å3_per_atom": 21.12, "density_g_per_cm3": 6.8, "formation_energy_eV_per_atom": -1.906, "band_gap_eV": 1.25, "least_direct_gap_eV": 1.25, "magnetic_order": "none"}, "structure": {"origin_choice": 2, "cell": {"a": 4.213, "c": 9.518}, "sites": [["La", "2c", 0.25, 0.25, 0.3752], ["Cu", "2a", 0.75, 0.25, 0], ["O", "2b", 0.75, 0.25, 0.5], ["Te", "2c", 0.25, 0.25, 0.8231]], "relaxed_in": "BEEF-vdW", "starting_structure": "a calculated one from the Materials Project", "before_relaxation": {"space_group": "P4/nmm", "origin_choice": 2, "cell": {"a": 4.183, "c": 9.385}, "sites": [["La", "2c", 0.25, 0.25, 0.3737], ["Cu", "2a", 0.75, 0.25, 0], ["O", "2b", 0.75, 0.25, 0.5], ["Te", "2c", 0.25, 0.25, 0.8244]]}}, "notes_on_the_results": {"notes": ["Relaxed LaCuOTe: space group P4/nmm, 8 atoms in the primitive cell, 21.12 Å³ per atom, 6.80 g/cm³", "Neighbours: La has 4 O at 2.42 Å and 4 Te at 3.53 Å [LaO₄Te₄ square antiprism; 1 more Te at 4.26 Å]. Cu has 4 Te at 2.70 Å and 4 Cu at 2.98 Å [CuTe₄ tetrahedron, angles 103 to 113°]. O has 4 La at 2.42 Å. Te has 4 Cu at 2.70 Å and 4 La at 3.53 Å. The shortest La–La distance is 3.81 Å.", "Formation energy: −1.906 eV per atom, from double hcp La (space group P6_3/mmc), fcc Cu (space group Fm-3m), O₂ molecules and trigonal Te (space group P3_121).", "Magnetism: no moments survive from a start with parallel spins.", "Band gap (BEEF-vdW): 1.25 eV, direct, at Γ. Spin–orbit coupling, which is left out, may narrow this gap. In our tests on 257 tellurides, pooled over methods from PBE and r²SCAN to hybrids and G₀W₀, it took 0.2 eV off the gap in the median, and up to 0.6."]}, "run_times": {"this_calculation": ["VASP, BEEF-vdW single point, 2 runs (8 atoms): 53 s (32 k-points, spin-polarised, light settings) and 85 s (128 k-points) on 16 vCPUs (AMD EPYC).", "The learned potential PET-OMat, finite-difference Hessian to precondition DFT's relaxation (8 atoms): 8 s on 4 vCPUs (AMD EPYC).", "VASP, BEEF-vdW relaxation (8 atoms, 32 k-points, 3 steps): 2.1 min on 16 vCPUs (AMD EPYC).", "VASP, BEEF-vdW single point with band energies (8 atoms, 64 k-points, bands at 61 k-points): 2.2 min on 16 vCPUs (AMD EPYC).", "Together these used 1.8 vCPU-hours."]}}